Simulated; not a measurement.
{"formula": "ZnMnTe2", "space_group": "P-4m2", "property": "phonon spectrum", "method": {"name": "harmonic phonons by finite displacements in r²SCAN+rVV10", "program": "The DFT code for the forces and phonopy 4.13 for the dynamical matrices, with our own scripts for the force constants, their interpolation and the sums", "known_error": "In our tests of r²SCAN on magnetic insulators, mostly with a U, the highest optical frequency at Γ, without any longitudinal shift, was typically 1% from the measured one and at worst 35% (17 crystals), and the entropy, which lacks the spins' part, up to 22% too low (4). Those tests had phonopy's usual interpolation, and not this one, which hasn't been tested against measurement. It's least sure for the softest sound waves, which it can make too stiff or too soft, and so for the displacements, above all in layers, chains or molecules."}, "notes": ["The force constants are from frozen waves at 6 distinct wavevectors, on a superlattice that is at least 8 Å across. One further wave was calculated apart, and the interpolation doesn't use it.", "The LO–TO splitting is from Born charges and ε∞ found by perturbation theory with PBEsol+U, on the crystal as relaxed in PBEsol+U, with a U of 3.9 eV on Mn, so the longitudinal modes and the highest frequency are less sure than the rest.", "The optical frequencies at Γ are without the shift of the longitudinal modes.", "On a superlattice under 10 Å across the displacements may be off by 5% or more, since it has few of the long waves on which they rest.", "The sums over the modes are given whether or not the crystal survives to each temperature, and leave out anharmonicity, thermal expansion and the spins' part.", "An instability between the calculated wavevectors could be missed, as could a weak one to a uniform strain.", "The Debye temperature is that of a Debye spectrum with the same mean frequency, and can lie far from the usual one, which rests on the sound waves.", "The values leave out spin–orbit coupling.", "The remaining notes are on the crystal's structure and ground state.", "Without a U, the gap in r²SCAN+rVV10 of a compound with moments on an open d shell can be several times too narrow.", "With spin–orbit coupling a gap in r²SCAN+rVV10 is usually too narrow, so it needn't be nearer the real one than the gap without.", "r²SCAN+rVV10 can choose the wrong magnetic order, or give one to a crystal that really has none."], "structure": {"cell": {"a": 4.34, "c": 6.246}, "sites": [["Zn", "1a", 0, 0, 0], ["Mn", "1c", 0.5, 0.5, 0.5], ["Te", "2g", 0, 0.5, 0.2419]], "relaxed_in": "r²SCAN+rVV10", "starting_structure": "a calculated one from the Materials Project"}, "values": {"has_imaginary_modes": false, "highest_frequency_cm-1": 221, "optical_frequencies_at_gamma_cm-1": [52, 52, 137, 170, 170, 175, 195, 195, 204], "highest_longitudinal_frequency_at_gamma_cm-1": 221, "frequencies_at_zone_boundary_cm-1": {"R": [35, 37, 40, 42, 123, 128, 171, 172, 173, 196, 197, 204], "Z": [37, 37, 49, 49, 84, 94, 169, 169, 194, 194, 194, 219], "X": [43, 45, 58, 73, 106, 111, 169, 170, 178, 192, 195, 209], "M": [51, 51, 51, 55, 135, 135, 169, 170, 170, 197, 197, 202], "A": [61, 66, 66, 70, 125, 127, 164, 164, 174, 192, 192, 204]}, "dispersion_cm-1": {"(ζ, 0, 0)": {"ζ = 0": [0, 0, 0, 52, 52, 137, 170, 175, 178, 195, 204, 211], "ζ = 1/8*": [14, 20, 34, 52, 59, 134, 170, 173, 179, 195, 203, 211], "ζ = 1/4*": [27, 38, 51, 65, 70, 129, 169, 170, 180, 195, 199, 209], "ζ = 3/8*": [37, 49, 52, 74, 90, 121, 168, 170, 179, 195, 195, 209], "ζ = 1/2": [43, 45, 58, 73, 106, 111, 169, 170, 178, 192, 195, 209]}, "(ζ, ζ, 0)": {"ζ = 0": [0, 0, 0, 52, 52, 137, 170, 175, 178, 195, 204, 211], "ζ = 1/8": [25, 27, 45, 59, 60, 132, 170, 170, 180, 194, 202, 211], "ζ = 1/4*": [36, 44, 66, 66, 88, 128, 164, 175, 177, 191, 204, 205], "ζ = 3/8*": [43, 53, 59, 62, 121, 131, 165, 172, 173, 194, 199, 203], "ζ = 1/2": [51, 51, 51, 55, 135, 135, 169, 170, 170, 197, 197, 202]}, "(0, 0, ζ)": {"ζ = 0": [0, 0, 0, 52, 52, 137, 170, 170, 184, 195, 195, 221], "ζ = 1/8*": [12, 12, 24, 52, 52, 133, 170, 170, 185, 195, 195, 220], "ζ = 1/4*": [24, 24, 46, 52, 52, 122, 169, 169, 189, 195, 195, 220], "ζ = 3/8*": [33, 33, 50, 50, 68, 108, 169, 169, 192, 194, 194, 219], "ζ = 1/2": [37, 37, 49, 49, 84, 94, 169, 169, 194, 194, 194, 219]}}, "density_of_states": {"bin_width_cm-1": 20, "percent_of_modes": [0, 7, 18, 9, 2, 6, 7, 0, 24, 17, 10]}, "mean_frequency_cm-1": 128, "mean_frequency_by_element_cm-1": {"Zn": 135, "Mn": 161, "Te": 108}, "debye_temperature_of_the_mean_frequency_K": 246, "widest_gap_cm-1": 27, "branch_groups": [{"branches": 6, "range_cm-1": [0, 137], "kinetic_energy_percent": {"Te": 70, "Zn": 17, "Mn": 14}}, {"branches": 6, "range_cm-1": [164, 221], "kinetic_energy_percent": {"Mn": 36, "Zn": 33, "Te": 30}}], "zero_point_energy_meV_per_atom": 23.8, "vibrational_free_energy_meV_per_atom": {"50 K": 22, "100 K": 16, "200 K": -11, "298 K": -48, "600 K": -208, "1000 K": -480}, "vibrational_entropy_J_per_K_mol_atoms": {"50 K": 7.5, "100 K": 17.6, "200 K": 32.2, "298 K": 41.6, "600 K": 58.7, "1000 K": 71.3}, "isochoric_heat_capacity_J_per_K_mol_atoms": {"50 K": 10.6, "100 K": 18.4, "200 K": 22.9, "298 K": 24.0, "600 K": 24.7, "1000 K": 24.9}, "isochoric_specific_heat_at_298_K_J_per_g_K": 0.256, "mean_on_site_force_constant_N_per_m": {"Zn": 82, "Mn": 97, "Te": 114}, "rms_displacement_along_one_axis_at_298_K_Å": {"Zn": 0.138, "Mn": 0.137, "Te": 0.124}, "rms_displacement_along_one_axis_at_0_K_Å": {"Zn": 0.052, "Mn": 0.052, "Te": 0.042}, "rms_displacement_by_axis_at_298_K_Å": {"Zn": {"c": 0.147, "perpendicular to c": 0.134}, "Mn": {"c": 0.13, "perpendicular to c": 0.14}, "Te": {"c": 0.128, "perpendicular to c": 0.121}}}, "ground_state": {"method": "r²SCAN+rVV10", "program": "dft", "energy_above_hull_meV_per_atom": 21, "magnetic_order": "antiferromagnetic"}, "notes_on_the_results": {"notes": ["For the interpolation, each force constant, apart from the dipoles' part, which is summed by Ewald's method, is shared among its pair's periodic images, with weights that fall as the seventh power of their distance, and the shares are then adjusted to meet Born and Huang's conditions of rotational invariance and zero stress. That leaves the modes at the superlattice's own wavevectors as they were calculated.", "Calculated apart, the lowest mode is 25 cm⁻¹ at q = (1/8, 1/8, 0), where the interpolation gives 22. Wavevectors q are in the reciprocal axes of the conventional cell.", "The zone's boundary is listed only where a wave doubles the cell. The softest mode there has 63% of its kinetic energy on Te, 24% on Zn and 13% on Mn.", "The forces are those of its calculated antiferromagnetic order at 0 K.", "The dispersion's lines are in the reciprocal axes of the conventional cell, and run from Γ up to the wave that doubles the primitive cell. A point with * is interpolated, which is least sure for the lowest branches, and can make a real mode imaginary, or an imaginary one real. At ζ = 0 the longitudinal modes have their shift for that direction. On a superlattice under 10 Å across, a low mode with * can be off by half or more, as one was in our test of HfVGe."]}, "run_times": {"this_property": ["r²SCAN+rVV10 single point (8 atoms, 128 k-points, spin-polarised): 39 s on 4 vCPUs (Intel Xeon).", "r²SCAN+rVV10 single point, 27 runs (spin-polarised): from 11 s (8 atoms, 128 k-points) to 97 s (64 atoms, 12 k-points) on 16 vCPUs (AMD EPYC), summing to 14 min.", "PBEsol+U single point, 2 runs (8 atoms, spin-polarised): 10 s (144 k-points) and 13 s (36 k-points) on 4 vCPUs.", "PBEsol+U relaxation (8 atoms, 36 k-points, spin-polarised, 5 steps): 10 s on 4 vCPUs (AMD EPYC 9R45).", "PBEsol+U single point with band energies (8 atoms, 144 k-points, bands at 49 k-points, spin-polarised): 36 s on 4 vCPUs (Intel Xeon 6975P-C).", "PBEsol+U single point with band energies (8 atoms, 144 k-points, bands at 13 k-points, spin-polarised): 8 s on 16 vCPUs (AMD EPYC).", "PBEsol+U DFPT permittivity and Born charges with their ground state (8 atoms, 75 k-points, 576-point k-mesh for the field's response in a reduced basis, 1,600-point k-mesh for the sum of the electric susceptibility, spin-polarised): 3.8 min on one H100 GPU.", "phonopy, phonon spectrum and thermal properties from given force constants (4 atoms): 2 s on 4 vCPUs (AMD EPYC).", "phonopy, phonon spectrum and thermal properties from given force constants (4 atoms): 1 s on 1 vCPU (Intel Xeon).", "phonopy, phonon density of states from given force constants (4 atoms): 1 s on 1 vCPU (Intel Xeon).", "phonopy, phonon dispersion from given force constants (4 atoms): 1 s on 1 vCPU (Intel Xeon).", "Together these used 3.8 vCPU-hours and 3.8 min of an H100."]}}